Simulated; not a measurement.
{"formula": "CsSn2Cl5", "space_group": "I4/mcm", "property": "refractive index and optical absorption", "method": {"name": "r²SCAN+rVV10 by independent particles, moved to HSE06's gap, without excitons, local fields, phonons or spin–orbit coupling", "program": "dft", "known_error": "In our tests on 54 crystals with direct gaps over 1.2 eV, it missed the refractive index measured below the gap by 3% on average, while Abbe numbers were about a quarter too high, and absorption near the edge was often only half the measured."}, "notes": ["The onsets share the error of HSE06's gap. In our tests on 31 oxides and halides of Zn, Cd, Ga, In, Ge, Sn or Sb, HSE06's gap was nearly always narrower than the measured one, by 0.55 eV on average.", "Coordinates of k are in the reciprocal axes of the conventional cell.", "The remaining notes are on the crystal's structure and ground state.", "The gap of a halide in r²SCAN+rVV10 is typically 25 to 35% too narrow, by our tests."], "caution": "Some of these results are doubtful; see the notes after them.", "values": {"refractive_index_at_long_wavelengths": 2.01, "electronic_permittivity": 4.05, "refractive_index_at_589_nm": 2.09, "refractive_index_at_589_nm_by_polarisation": {"across c": 2.12, "along c": 2.03}, "birefringence_at_long_wavelengths": 0.064, "birefringence_at_589_nm": 0.091, "abbe_number": 17, "onset_of_direct_absorption_at_1_per_μm_eV": 3.93, "onset_above_band_gap_eV": 0.1, "onset_of_direct_absorption_at_10_per_μm_eV": 4.02, "direct_absorption_at_589_nm_per_μm": 0, "efficiency_of_an_ideal_solar_cell_0.5_μm_thick_by_direct_absorption_percent": 0.1}, "structure": {"cell": {"a": 8.067, "c": 14.77}, "sites": [["Cs", "4a", 0, 0, 0.25], ["Sn", "8h", 0.1788, 0.6788, 0], ["Cl", "4c", 0, 0, 0], ["Cl", "16l", 0.1643, 0.6643, 0.3738]], "relaxed_in": "r²SCAN+rVV10", "starting_structure": "a measured one from the Crystallography Open Database"}, "ground_state": {"method": "r²SCAN+rVV10", "program": "dft", "energy_above_hull_meV_per_atom": 0, "magnetic_order": "none"}, "notes_on_the_results": {"notes": ["Every transition is moved up by 0.56 eV, which makes the least direct gap 3.93 eV, as in HSE06. The band gap in HSE06 is 3.84 eV, and without phonons nothing is absorbed between the two.", "The transition across r²SCAN+rVV10's least direct gap, at the zone-boundary point k = (0, 0, 1), is allowed: its Kane energy 2|p|²/m is 3.03 eV, as a mean over polarisations (4.5 across c and 0.00 along c). That is summed over the 2 transitions within about 0.03 eV of the lowest.", "Some polarisation reaches 1 per μm at 3.93 eV, and at 4.83 eV all of them do, a spread of 0.89 eV. By axis, it is first reached at 3.93 eV across c and 4.83 eV along c.", "Up to 11 eV, the mean ε₂, smoothed, has peaks of 3.3 at 4.1 eV, 6.9 at 6.0 eV and 3.1 at 10.0 eV.", "Spin–orbit coupling, which is left out, narrows the least direct gap by 0.05 eV, and may move the onsets by as much."]}, "run_times": {"this_property": ["HSE06 single point with band energies (16 atoms, 16 k-points, bands at 3 k-points): 32 s on 16 vCPUs (AMD EPYC).", "r²SCAN+rVV10 single point with independent-particle optics, 2 runs (16 atoms, 32 k-points): 34 s (1 k-point for the optics, 36 empty bands) and 8.4 min (85 empty bands) on 4 vCPUs (AMD EPYC).", "Together these used 44 vCPU-minutes."]}}